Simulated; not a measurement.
{"formula": "SrIF", "space_group": "P4/nmm", "property": "Bader charges", "method": {"name": "r²SCAN+rVV10, with Bader's analysis of the density", "program": "our DFT code", "known_error": "In our tests on over 100 crystals, our DFT code's and VASP's mean charges of an element differed by 0.01 e in the median, and by about 0.3 e at most, in perchlorates, where our DFT code's match a calculation with all the electrons."}, "notes": ["A Bader charge is not an oxidation state: in a salt it's usually smaller, and in an alloy it also counts how the atoms share the space.", "Our own script averages the atoms' charges, and gives any maximum of the density on a bond between two like atoms of a non-metal or metalloid to those atoms.", "The values leave out spin–orbit coupling.", "The remaining notes are on the crystal's structure and ground state.", "The gap of a halide in r²SCAN+rVV10 is typically 25 to 35% too narrow, by our tests.", "With spin–orbit coupling a gap in r²SCAN+rVV10 is usually too narrow, so it needn't be nearer the real one than the gap without."], "caution": "The crystal's structure or ground state is in some doubt; see the notes after the results.", "values": {"mean_charges_e": {"Sr": 1.64, "I": -0.77, "F": -0.87}, "mean_basin_volumes_Å3": {"Sr": 17.9, "I": 47.1, "F": 14.1}}, "structure": {"origin_choice": 2, "cell": {"a": 4.245, "c": 8.784}, "sites": [["Sr", "2c", 0.25, 0.25, 0.1505], ["I", "2c", 0.25, 0.25, 0.6682], ["F", "2a", 0.75, 0.25, 0]], "relaxed_in": "r²SCAN+rVV10", "starting_structure": "a calculated one from the Materials Project"}, "ground_state": {"method": "r²SCAN+rVV10", "program": "our DFT code", "energy_above_hull_meV_per_atom": 0, "magnetic_order": "none"}, "notes_on_the_results": {"notes": ["The remaining notes are on the crystal's structure and ground state.", "Learned potentials relaxed some other structures of this formula and put them higher, and DFT didn't calculate them, so one may still be lower."]}, "run_times": {"this_property": ["Our DFT code, r²SCAN+rVV10 single point with Bader charges (6 atoms, 216 k-points): 11 s on 4 vCPUs (Intel Xeon)."]}}